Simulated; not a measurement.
{"formula": "Ba3YbRu2O9", "space_group": "P6_3/mmc", "property": "magnetic ground state among collinear orders", "method": {"name": "r²SCAN", "program": "dft", "known_error": "On compounds of Ce, Yb and the actinides in our tests, it told rightly whether a magnet has a net moment or is an antiferromagnet in 29 of 41, and gave moments to 30 of 43 that have no magnetic order."}, "notes": ["The moments are spins alone, and a site's is that within a sphere whose radius is about 0.4 of its atom's shortest bond. That holds only a third to three quarters of a 4d or 5d ion's spin.", "A label such as O1 counts that element's sites, in the structure's order.", "r²SCAN binds trivalent Yb too weakly, by about 0.6 eV for each Yb atom beyond its usual error, and divalent YbCl₂ by 0.4, in our tests against measurement. It also puts Yb's filled 4f levels too high, which narrows the gap of a compound of divalent Yb or closes it.", "r²SCAN can give a metal moments that are too large, or that the real one lacks, and can choose the wrong order."], "caution": "Some of these results are doubtful; see the notes after them.", "structure": {"cell": {"a": 5.893, "c": 14.365}, "sites": [["Ba", "2b", 0, 0, 0.25], ["Ba", "4f", "1/3", "2/3", 0.0967], ["Yb", "2a", 0, 0, 0], ["Ru", "4f", "1/3", "2/3", 0.6604], ["O", "6h", 0.5116, 0.0232, 0.25], ["O", "12k", 0.1748, 0.3496, 0.5875]], "relaxed_in": "r²SCAN", "starting_structure": "a measured one from the Crystallography Open Database"}, "values": {"magnetic_order": "ferrimagnetic", "kind_of_order_is_decided_in_this_method": false, "net_moment_μB_per_formula_unit": 1.0, "magnetisation_T": 0.054, "site_moments_μB": {"Yb": 0.85, "Ru": [1.36, -1.33], "O1": [0.1, -0.1], "O2": [0.14, -0.11]}, "spin_polarisation_at_fermi_level_percent": -96, "whole_band_gap_of_the_insulating_spin_eV": 0.68, "list_of_orders": [{"order": "spins opposed in none of the Ru–Ru pairs at 2.65 Å, all at 5.73 Å and all of the Yb–Yb pairs at 7.25 Å", "energy_meV_per_magnetic_atom": -68}, {"order": "the ground state's order (spins opposed in none of the Ru–Ru pairs at 2.65 Å, all at 5.73 Å and none of the Yb–Yb pairs at 7.25 Å)", "energy_meV_per_magnetic_atom": -66}, {"order": "spins opposed in none of the Ru–Ru pairs at 2.65 Å, 2/3 at 5.73 Å and none of the Yb–Yb pairs at 7.25 Å", "energy_meV_per_magnetic_atom": -64}, {"order": "spins opposed in all of the Ru–Ru pairs at 2.65 Å, 2/3 at 5.73 Å and all of the Yb–Yb pairs at 7.25 Å", "energy_meV_per_magnetic_atom": -44}, {"order": "parallel spins", "energy_meV_per_magnetic_atom": 0}]}, "ground_state": {"method": "r²SCAN", "program": "dft", "energy_above_hull_meV_per_atom": 0}, "notes_on_the_results": {"notes": ["By their coarse meshes of k-points, the list's energies can be several meV off.", "The polarisation is averaged over about 0.1 eV, and is negative since it favours the minority spin.", "The magnetic order is undecided, since the lowest states are too close to rank with confidence. One of them has opposed spins and no net moment, and the values are for another. Ru spins are parallel out to 2.58 Å, and opposed in all of the Ru–Ru pairs at 5.73 Å and in none at 5.89 Å.", "This is the lowest state found from 23 collinear starts. The list's distances and energies, per Yb or Ru atom, are from rougher runs with fewer k-points, on the structure relaxed from parallel spins. With the two compared states relaxed and with the full k-points, this state lies 15.0 meV per Yb or Ru atom below parallel spins. The order that is lowest in the list has no final run to set against this one, so the pattern of the opposed spins is in doubt. The list leaves out further states, from −58 up.", "It is a half-metal, with its gap in the majority spin.", "Its bands and formation energy have no values with spin–orbit coupling, since the run with it ended with other moments than the run without, which may or may not be the coupling's doing.", "The sizes of their spin moments in μB with the coupling, and in brackets without it, are: Yb 0.78 (0.85), Ru 1.34 (1.35), net 0.01 (1.00) per formula unit.", "With an open 4f shell on Yb, the crystal may really have a gap: in our tests r²SCAN left none in NaYbS₂, to which HSE06 gave 2.2 eV.", "The ground state leaves out spin–orbit coupling, which is strong on Ru, and can change or remove the moments, and with them the order and any gap."]}}